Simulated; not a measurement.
{"formula": "MnSnF4", "space_group": "C2/c", "property": "magnetic ground state among collinear orders", "method": {"name": "r²SCAN+U (U = 1.7 eV on Mn)", "program": "dft", "known_error": "On oxides and halides with a U in our tests, it told rightly whether a magnet has a net moment or is an antiferromagnet in 158 of 184, missed measured ordered moments by 0.3 μB on average, and gave an order to 10 of 11 that really have none. Its competing phases and elements may have used any of our builds. Put on one zero, their energies agreed within 0.13 meV per atom in nine of ten, but about one magnetic run in fifty ended in another state."}, "notes": ["The moments are spins alone, and a site's is that within a sphere whose radius is about 0.4 of its atom's shortest bond.", "The values with spin–orbit coupling rest on a further run, with no atom moved and the spins started along c. All the others leave it out.", "In our tests on five chlorides and bromides, the gap in r²SCAN with a U was up to 1.5 eV too narrow. We have tested no fluoride, whose gap may be several eV too narrow."], "caution": "Some of these results are doubtful; see the notes after them.", "structure": {"cell": {"a": 11.993, "b": 5.635, "c": 5.59, "beta": 111.12}, "sites": [["Mn", "4e", 0, 0.198, 0.25], ["Sn", "4c", 0.25, 0.25, 0], ["F", "8f", 0.1106, 0.0509, 0.6147], ["F", "8f", 0.1274, 0.4305, 0.2223]], "relaxed_in": "r²SCAN+U (U = 1.7 eV on Mn)", "starting_structure": "a calculated one from the Alexandria database"}, "values": {"magnetic_order": "antiferromagnetic", "kind_of_order_is_decided_in_this_method": true, "net_moment_μB_per_formula_unit": 0.0, "site_moments_μB": {"Mn": [4.2, -4.2]}, "with_spin_orbit": {"sizes_of_spin_moments_μB": {"Mn": 4.2}}, "without_it_on_the_same_k_points": {"sizes_of_spin_moments_μB": {"Mn": 4.2}}, "list_of_orders": [{"order": "spins opposed in all of the Mn–Mn pairs at 3.57 Å, none at 4.40 Å, all at 5.63 Å and half at 5.67 Å", "energy_meV_per_magnetic_atom": -3.5}, {"order": "the ground state's order (spins opposed in all of the Mn–Mn pairs at 3.57 Å, all at 4.40 Å, none at 5.63 Å and all at 5.67 Å)", "energy_meV_per_magnetic_atom": -3.4}, {"order": "spins opposed in all of the Mn–Mn pairs at 3.57 Å, all at 4.40 Å, none at 5.63 Å and none at 5.67 Å", "energy_meV_per_magnetic_atom": -3.2}, {"order": "spins opposed in half of the Mn–Mn pairs at 3.57 Å, half at 4.40 Å, all at 5.63 Å and all at 5.67 Å", "energy_meV_per_magnetic_atom": -2.0}, {"order": "parallel spins", "energy_meV_per_magnetic_atom": 0}]}, "ground_state": {"method": "r²SCAN+U", "program": "dft", "energy_above_hull_meV_per_atom": 94}, "notes_on_the_results": {"notes": ["By their coarse meshes of k-points, the list's energies can be several meV off.", "Another structure of this formula, one from Alexandria in space group P-1, lies 76 meV per atom below the crystal.", "Spins are opposed in all of the Mn–Mn pairs at 3.58 Å and in all at 4.40 Å. The spins form alternating (001) layers, 2.6 Å apart.", "This is the lowest state found from ten collinear starts. The list's distances and energies, per Mn, are from rougher runs with fewer k-points, on the structure relaxed from parallel spins. With the two compared states relaxed and with the full k-points, this state lies 3.6 meV per Mn below parallel spins. The order that is lowest in the list has no final run to set against this one, so the pattern of the opposed spins is in doubt. The list leaves out further states, from −2.0 up."]}}